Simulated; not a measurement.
{"series": "Ru(acac)2(CO)2* → Ru(CH3C(O)CC(CH3)O)(acac)(CO)2* + H* (acac is acetylacetonate, C5H7O2) on RuAl(100)", "what_changes": "the layer that covers the face", "about": "These values are gathered from the members' own records, and the series may have further members that aren't given here. A pair of members is compared in the methods that have both. The methods disagree on it if two put it in opposite orders, each by more than any stated margin, and it's otherwise too close to tell if one is within that margin. Signs are counted likewise. A percentage is null where the mean size is within the margin. Agreement between methods doesn't show that they're right.", "quantities": [{"quantity": "the top above the free molecule, in eV", "methods_and_checks": ["Plane-wave PAW DFT. rev-vdW-DF2 made the structures and vibrations, from starts that learned potentials proposed, and r²SCAN+rVV10, optB88-vdW and RPBE are single points on those structures. optB88-vdW is close kin to rev-vdW-DF2, so their agreement shows little. RPBE has no dispersion, so it binds large fragments too weakly, to the slab and to each other. A star marks what is adsorbed. Energies are electronic, with no zero-point energy unless they say so. PET-MAD ran with D3 dispersion. A covered cell keeps its whole layer, and no barrier to getting through that is counted. Against 15 barriers of small molecules on Ru, Rh, Ir and NiAl, derived from measurements (three are those of functionals that match molecular beams, one of them RPBE), the mean absolute error was 0.41 eV (46% of the mean size) in rev-vdW-DF2, 0.50 (55%) in r²SCAN+rVV10, 0.35 (39%) in optB88-vdW and 0.16 (18%) in RPBE. On average rev-vdW-DF2 put the 7 from the gas 0.56 eV (77%) too low, the 5 splittings on the surface 0.29 eV (31%) too low and the 3 recombinations 0.28 eV (22%) too high. In rev-vdW-DF2, 29 differences between them of over 0.2 eV (0.87 on average) were 58% off, and 86% had the right sign. So rev-vdW-DF2 missed our pass mark (0.2 eV and 25%, with differences under 50% off and 85% right in sign). RPBE met it. Trends between faces are barely tested. No measured case had a halogen, a precursor or a large ligand, or was on Mo or a silicide. That check is of clean faces. Among spectators only two values were checked, water's binding among O on Ru and CO's barrier to burning among O on Rh (with 0.44 of a layer, against the measured 0.5), and the mean absolute error was 0.18 eV (20% of the mean size) in rev-vdW-DF2, 0.33 (37%) in r²SCAN+rVV10, 0.18 (21%) in optB88-vdW and 0.27 (30%) in RPBE. These are too few for a pass."], "members": [{"member": "none", "rev-vdW-DF2": -3.23, "r²SCAN+rVV10": -3.08, "optB88-vdW": -3.36, "RPBE": -0.55}, {"member": "CH3CH(CH2)CH3*, 3 in the cell, or 1.9 a nm² (CH3CH(CH2)CH3 is isobutyl, C4H9)", "note": "Its own record lists doubts.", "rev-vdW-DF2": -3.34, "r²SCAN+rVV10": -3.21, "optB88-vdW": -3.63, "RPBE": -0.01}, {"member": "acac*, 3 in the cell, or 1.9 a nm² (acac is acetylacetonate, C5H7O2)", "note": "Its own record lists doubts.", "rev-vdW-DF2": -3.22, "r²SCAN+rVV10": -3.25, "optB88-vdW": -3.64, "RPBE": 0.55}, {"member": "CH3*, 4 in the cell, or 2.5 a nm²", "note": "Its own record lists doubts.", "rev-vdW-DF2": -2.97, "r²SCAN+rVV10": -2.89, "optB88-vdW": -3.23, "RPBE": -0.16}, {"member": "C2H5*, 7 in the cell, or 4.3 a nm²", "note": "Its own record lists doubts.", "rev-vdW-DF2": -1.17, "r²SCAN+rVV10": -1.33, "optB88-vdW": -1.49, "RPBE": 3.38}, {"member": "H*, 18 in the cell, or 11.2 a nm²", "note": "Its own record lists doubts.", "r²SCAN+rVV10": -3.29, "optB88-vdW": -3.3, "RPBE": -0.35}, {"member": "Al*, 24 in the cell, or 14.9 a nm²", "note": "Its own record lists doubts.", "rev-vdW-DF2": 0.07, "r²SCAN+rVV10": -0.17, "optB88-vdW": -0.12, "RPBE": 2.2}, {"member": "Ru*, 36 in the cell, or 22.3 a nm²", "note": "Its own record lists doubts.", "rev-vdW-DF2": -4.35, "r²SCAN+rVV10": -4.66, "optB88-vdW": -4.29, "RPBE": -0.83}]}]}